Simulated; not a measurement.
{"property": "capture of carriers at a defect's level", "host": "bixbyite In₂O₃", "formula": "In2O3", "space_group": "Ia-3", "defect": "C on a site of O next to Hf on a site of In", "symbol": "C_O–Hf_In", "level": "(+1/0)", "lies_on": "site 2 of In's 2 kinds (6 O at a mean 2.19 Å in the crystal)", "method": "Every value is calculated by DFT, and not measured, in our plane-wave PAW DFT code. Each is under its method's name: the screened hybrid HSE06; DD-r²SCAN, which is r²SCAN with a share of 1/ε∞ = 0.232 of unscreened exact exchange; the middle-range hybrid HISS; or plain r²SCAN, whose gap is too narrow. The cell has 160 sites, on r²SCAN's lattice, with one mean-value k-point and smooth cutoffs centred on 510 eV (HSE06 and HISS) and 540 eV (DD-r²SCAN and r²SCAN). Each charge's start came from a search of many sites, shapes and spins in r²SCAN and HSE06, on an earlier build. HSE06 relaxed those starts. To find two states that a downhill path joins, one charge's structure is then given the other charge and relaxed. Each method relaxed both states at those spins, and followed each along the line through the minima, with closed shells kept unpolarised. Lower electronic states were searched for at both minima's structures, and not at the other points. The points take a looser SCF tolerance than the default, which moved a test's energy by under 0.2 meV. Where the carrier leaves its orbital on the defect, the difference of the two curves is extended as a straight line. Levels have Kumagai and Oba's correction (Phys. Rev. B 89, 195205), and count from that method's own band edges. The ions beyond the cell are added, as a second vibration that a point charge displaces, to the relaxation energies, Huang–Rhys factors, light, barriers and cross-sections. Cross-sections follow Alkauskas, Yan and Van de Walle (Phys. Rev. B 90, 075202), on each method's anharmonic curves. All take HSE06's electron–phonon coupling with the bands within 26 meV of the edge, uncorrected for the cell's charge, and a point charge's Sommerfeld factor at HSE06's harmonic mean mass. That analysis is by our own code. There is no spin–orbit coupling, dispersion term, vibrational entropy or narrowing of the gap by vibrations.", "lab_check": {"result": "This kind missed most of the marks that were set before it was compared with measurements. Only its levels passed. The figures are HSE06's, mostly for Si, Ge and GaN, and no gate oxide or silicon nitride was checked.", "levels": "Passed in HSE06 and DD-r²SCAN, and missed in the other two. 55 of 57 were found, and missed by 0.13 eV on average (10% of the gap), and by up to 0.67. DD-r²SCAN's missed by 0.13, HISS's by 0.18 and r²SCAN's by 0.28. Differences within a host missed by 0.14 eV, which is 90% of their mean size, though those over 0.2 eV had the right sign in 93% of pairs. The only three in oxides (Ga₂O₃ and ZnO) were all about 0.4 eV too shallow (34 to 71% of their depth). HSE06's gaps of GaN and AlN are 8% too narrow, and the other hybrids' 5 to 16% too wide. Oxides' gaps may be further off.", "relaxation_energies": "Missed. 20 were too large by 0.17 eV on average (53% of the measured mean), as an offset and not a factor, and the other hybrids' were larger still. In GaN about 0.07 eV of that comes from how the measured ones are defined. Changes within a host were good to 28%, and those over 0.1 eV had the right sign in 96% of pairs. Ten phonon energies were 37% too low, largely as they leave out the ions beyond the cell.", "light": "Missed. All 16 energies were too low, by 0.45 eV on average (17%; DD-r²SCAN's missed by 12% and HISS's by 11%) and by up to 1.3 in ZnO, though changes over 0.2 eV within a host all had the right sign. Ten widths in GaN were within 11% on average, but their order was unreliable.", "cross_sections": "Missed badly. 30 of 44 got a value. The 16 that release under three times their relaxation energy were off by a median factor of 10, and by up to 10⁵. The other 14 were off by a median factor of about 6,000, and by up to 10¹⁰ or more, nearly all too low, as were all 7 at attractive centres.", "barriers": "Missed. The cross-sections' own had a value for only 11, which missed by 0.02 eV on average, or as much as their size. Of the 16 classical barriers on the curves, 8 were under 0.1 eV, and the rest were 0.12 to 2.3 eV. So a high barrier or a small cross-section here doesn't show that the real capture is slow."}, "known_error": "A random sample, of 69 levels of 25 defects, was repeated in HSE06 in a cell about twice as large, at one k-point. In gaps over 2 eV the levels moved by 0.3% of the gap on average, the relaxation energies by 1.5% of their mean and the barriers by 5% of theirs. In narrower gaps those were 1.3%, 7% and 27%, the last mostly in a few cases. Cross-sections typically moved under twofold, but at worst by over 10⁵ (in Ge). By the later, fuller set of those repeats, about one in nine distances between the minima, and one in seven Huang–Rhys factors, moved by 10% or more. Searching 26 crossings in all coordinates changed their barriers by about 20% of their mean, and lowered 5 by over 0.1 eV. In a small cell, VASP's HSE06 repeated 172 sums of the two relaxation energies to 0.3% of their mean in the wider gaps, and to 0.5% in the narrower. In one more it ended in another electronic state, and was 55% higher. A barrier that rests on an extended curve is rough. Searching 61 defects again, with three times the random moves, found a lower state at 7 of their 183 stable charges (4%).", "definitions": "Q is the mass-weighted distance along the straight line from the higher charge's minimum (x = 0) to the lower's (x = 1). A charge's relaxation energy is its energy at the other's structure above its own minimum. Its phonon energy is from the cell's curvature along Q about that minimum, and its Huang–Rhys factor counts the phonons in its relaxation. A barrier on the curves is the least classical energy at which the two states meet, with the carrier at its band's edge. Tunnelling or a crossing off the line can make a real activation energy far lower, and a repulsive centre's field adds to it. Marcus's is (released − λ)²/4λ, for the mean relaxation energy λ, where the two are within twofold. A capture is inverted if it releases more than the final charge's relaxation energy. Light's energies are vertical ones, between the level and that band's edge. They're given where they lie in the gap and both charges keep the carrier on the defect, and don't show that it glows. A width is at half height, for a Gaussian. It takes one vibration along the line for all those in the cell, and so is narrower than they would give wherever soft and stiff ones both take part. A cross-section is for direct capture by many phonons alone, into one final structure, and is the coefficient over √(3kT/m), with the density-of-states mass. It leaves out capture through excited or hydrogen-like states, other vibrations, Auger capture and light, so a real one can be far larger. The carrier is taken to be in its band, though many oxides trap holes by themselves. A host's atom between the sites, with an empty site beside it, has sometimes just swung aside by about 1 Å, with its bonds whole. A small v is a vacancy.", "notes_with_values_in_HSE06_unless_they_name_another_method": ["In this host HSE06 traps a hole with no defect, about 0.12 eV from its band's edge. So a defect binds one only by as much as its level is deeper than that.", "Some of these results are doubtful; see the notes after them."], "band_gap_eV": {"HSE06": 2.6, "DD-r²SCAN": 3.52, "HISS": 3.55, "r²SCAN": 1.67}, "level_above_valence_band_eV": {"HSE06": 1.77, "DD-r²SCAN": 2.16, "HISS": 2.28, "r²SCAN": 1.05}, "distance_between_the_minima_u½Å": {"HSE06": 2.98, "DD-r²SCAN": 2.89, "HISS": 2.93, "r²SCAN": 2.82}, "longest_move_of_an_atom_Å": {"HSE06": 0.22, "DD-r²SCAN": 0.21, "HISS": 0.21, "r²SCAN": 0.2}, "part_of_each_relaxation_energy_from_ions_beyond_the_cell_eV": 0.22, "states": [{"charge": 1, "net_spin_μB": 0, "structure_in_HSE06": "One Hf lies on a 6-fold site of In, with 5 O at 2.02 to 2.20 Å and 1 C at 2.24 Å. One C lies 0.39 Å from a 4-fold site of O, with 3 In at 2.16 to 2.71 Å, 1 Hf at 2.24 Å and 2 O at 2.59 to 2.71 Å. Those two atoms are 2.24 Å apart.", "relaxation_energy_eV": {"HSE06": 0.87, "DD-r²SCAN": 0.92, "HISS": 1.01, "r²SCAN": 0.7}, "phonon_energy_meV": {"HSE06": 25, "DD-r²SCAN": 26, "HISS": 28, "r²SCAN": 23}, "Huang_Rhys_factor": {"HSE06": 29.0, "DD-r²SCAN": 29.0, "HISS": 32.0, "r²SCAN": 24.0}}, {"charge": 0, "net_spin_μB": 1, "structure_in_HSE06": "One Hf lies on a 6-fold site of In, with 5 O at 2.05 to 2.22 Å and 1 C at 2.18 Å. One C lies on a 4-fold site of O, with 3 In at 2.14 to 2.39 Å and 1 Hf at 2.18 Å. Those two atoms are 2.18 Å apart.", "relaxation_energy_eV": {"HSE06": 1.03, "DD-r²SCAN": 1.05, "HISS": 1.11, "r²SCAN": 0.87}, "phonon_energy_meV": {"HSE06": 29, "DD-r²SCAN": 30, "HISS": 31, "r²SCAN": 28}, "Huang_Rhys_factor": {"HSE06": 31.0, "DD-r²SCAN": 31.0, "HISS": 32.0, "r²SCAN": 27.0}}], "electron_capture": {"reaction": "C_O–Hf_In(+1) + e⁻ → C_O–Hf_In(0)", "centre": "attractive", "energy_released_eV": {"HSE06": 0.83, "DD-r²SCAN": 1.36, "HISS": 1.27, "r²SCAN": 0.62}, "barrier_rests_on_an_extended_curve_in": "DD-r²SCAN", "barrier_on_the_curves_eV": {"HSE06": 0.01, "DD-r²SCAN": 0.02, "HISS": 0.01, "r²SCAN": 0.02}, "Marcus's_barrier_eV": {"HSE06": 0.0, "DD-r²SCAN": 0.04, "HISS": 0.01, "r²SCAN": 0.01}, "emitted_light_eV": {"DD-r²SCAN": 0.31, "HISS": 0.16}, "absorbed_light_that_frees_the_carrier_eV": {"HSE06": 1.7, "DD-r²SCAN": 2.28, "HISS": 2.28, "r²SCAN": 1.32}, "doubts_on_the_cross_section": "The coupling along the line is very weak, as it is where symmetry forbids it, so other vibrations, or a band just past the edge, may carry the capture. An attractive centre often captures much faster through its hydrogen-like states.", "direct_multiphonon_cross_section_at_300_K_cm²": {"HSE06": 3.4e-16, "DD-r²SCAN": 3.2e-16, "HISS": 4.8e-16, "r²SCAN": 2.3e-16}, "its_range_among_the_hybrids_in_decades": 0.2, "in_HSE06": {"coupling_eV_per_u½Å": 0.0026, "coupling_taken_at": "C_O–Hf_In(0)", "Sommerfeld_factor_at_300_K": 7.3, "coefficient_at_300_K_cm³_per_s": 8.5e-09, "cross_section_cm²": {"150 K": 7.5e-16, "450 K": 2.1e-16}, "its_activation_energy_near_300_K_eV": -0.03}}, "hole_capture": {"reaction": "C_O–Hf_In(0) + h⁺ → C_O–Hf_In(+1)", "centre": "neutral", "energy_released_eV": {"HSE06": 1.77, "DD-r²SCAN": 2.16, "HISS": 2.28, "r²SCAN": 1.05}, "barrier_on_the_curves_eV": {"r²SCAN": 0.06}, "Marcus's_barrier_eV": {"HSE06": 0.18, "DD-r²SCAN": 0.35, "HISS": 0.35, "r²SCAN": 0.02}, "emitted_light_eV": {"HSE06": 0.91, "DD-r²SCAN": 1.24, "HISS": 1.27, "r²SCAN": 0.35}, "its_width_at_0_K_eV": {"HSE06": 0.4, "DD-r²SCAN": 0.42, "HISS": 0.44}, "absorbed_light_that_frees_the_carrier_eV": {"DD-r²SCAN": 3.21, "HISS": 3.38}, "direct_multiphonon_cross_section_at_300_K_cm²": {"HSE06": 2.1e-19, "DD-r²SCAN": 1e-21, "HISS": 2.4e-21, "r²SCAN": 1.1e-16}, "its_range_among_the_hybrids_in_decades": 2.3, "in_HSE06": {"coupling_eV_per_u½Å": 0.0028, "coupling_taken_at": "C_O–Hf_In(+1)", "Sommerfeld_factor_at_300_K": 1.0, "coefficient_at_300_K_cm³_per_s": 1.1e-12, "cross_section_cm²": {"150 K": 6.7e-20, "450 K": 7e-19}, "its_activation_energy_near_300_K_eV": 0.07}}, "agreement_between_methods": {"the_level_lies": {"in the gap's upper half": "HSE06, DD-r²SCAN, HISS and r²SCAN"}, "the_lower_barrier_on_the_curves_is": {"the electron's": "HSE06, DD-r²SCAN and HISS", "neither, within 0.05 eV or both too high": "r²SCAN"}, "the_electron's_capture_is": {"not inverted": "HSE06 and r²SCAN", "inverted": "DD-r²SCAN and HISS"}, "the_hole's_capture_is": {"inverted": "HSE06, DD-r²SCAN, HISS and r²SCAN"}, "range_of_λ_among_the_hybrids_as_percent_of_its_mean": 11}, "atoms_in_HSE06": {"orbital_that_takes_the_carrier": "By Löwdin's projections at x = 0.5 and one k-point, which can make like atoms differ, it has 60% on C1 (mostly p), 7% on O4 (mostly p) and 5% on O6 (mostly p), and 2% on the half of the atoms that is furthest from the defect.", "bonds_and_near_distances_that_change_most_Å_from_+1_to_0": ["In3–C1 2.708 → 2.387", "In4–O4 2.345 → 2.205", "In6–O6 2.307 → 2.174", "O4–In5 2.348 → 2.223", "In2–C1 2.249 → 2.180", "O7–In1 2.240 → 2.305"], "columns": "atom | place at x = 0, in Å from the defect's middle | move to x = 1, in Å | moments at x = 0 and 1, in μB | Bader charges likewise", "nearest_atoms": ["Hf1 | 0.86 -0.27 0.66 | -0.03 0.06 -0.06 | 0.00 0.04 | 2.66 2.63", "C1 | -0.86 0.27 -0.66 | 0.09 0.18 -0.07 | 0.00 0.54 | -1.03 -1.38", "O1 | -0.26 -1.74 1.49 | 0.00 0.01 -0.03 | 0.00 0.01 | -1.35 -1.35", "O2 | 1.93 -1.70 -0.37 | -0.02 0.01 -0.01 | 0.00 0.00 | -1.35 -1.36", "O3 | 2.37 0.58 1.83 | -0.01 0.01 -0.01 | 0.00 0.00 | -1.35 -1.35", "In1 | -1.73 -0.52 -2.47 | 0.00 0.00 0.10 | 0.00 0.03 | 1.84 1.80", "O4 | 1.74 0.99 -0.85 | 0.21 0.03 -0.01 | 0.00 0.07 | -1.31 -1.33", "O5 | -0.32 0.95 2.05 | 0.00 0.00 0.01 | 0.00 0.01 | -1.36 -1.36", "In2 | -1.76 1.98 0.49 | 0.00 0.01 -0.04 | 0.00 0.04 | 1.84 1.80", "O6 | -2.67 -1.57 -0.75 | -0.10 -0.12 -0.05 | 0.00 0.03 | -1.27 -1.31", "In3 | 0.48 2.12 -2.12 | -0.03 -0.09 0.08 | 0.00 0.10 | 1.92 1.89", "O7 | -0.28 0.74 -3.61 | -0.01 -0.02 -0.04 | 0.00 0.04 | -1.30 -1.31", "In4 | 3.31 2.06 0.53 | 0.03 -0.01 -0.01 | 0.00 0.00 | 1.98 1.98", "In5 | 3.33 -0.53 -1.68 | 0.02 0.02 0.01 | 0.00 0.00 | 1.97 1.97", "In6 | -3.93 -3.04 -2.02 | -0.02 -0.02 0.00 | 0.00 0.00 | 1.97 1.97"]}, "curves_in_HSE06": {"columns": "x | Q in u½Å | the cell's energy in eV above its own minimum, of C_O–Hf_In(+1) | of C_O–Hf_In(0). Brackets mark a point that the curve leaves out, as one charge's electrons are changing their state there or before it, and a dash one that wasn't obtained.", "points": ["-2.04 | -6.09 | 2.572 | –", "-1.49 | -4.43 | 1.393 | –", "-0.97 | -2.88 | 0.597 | –", "-0.47 | -1.39 | 0.139 | (1.425)", "0.00 | 0.00 | 0.000 | 0.811", "0.25 | 0.74 | 0.040 | 0.470", "0.50 | 1.49 | 0.161 | 0.214", "0.75 | 2.23 | 0.362 | 0.055", "1.00 | 2.98 | 0.644 | 0.000", "1.40 | 4.17 | 1.270 | 0.152", "1.79 | 5.34 | 2.085 | 0.618", "2.17 | 6.47 | (3.129) | 1.426", "2.54 | 7.58 | – | 2.655"]}, "host_crystal": {"primitive_cell_Å": ["5.0785 5.0785 5.0785", "5.0785 -5.0785 -5.0785", "-5.0785 5.0785 -5.0785"], "supercell_matrix": [[-1, 1, 0], [-1, -1, -2], [-1, -2, -1]], "nearest_image_Å": 14.4, "means_over_directions_in_r²SCAN": {"optical_permittivity": 4.31, "static_permittivity": 10.5, "mean_longitudinal_optical_phonon_meV": 70}, "masses_of_one_band_and_valley_in_HSE06": {"electron": {"density_of_states": 0.22, "harmonic_mean": 0.22}, "hole": {"density_of_states": 5.0, "harmonic_mean": 4.4}}}, "notes_on_the_results": {"notes_with_values_in_HSE06_unless_they_name_another_method": ["This C_O–Hf_In(+1) lies 0.63 eV above the lowest that was found at that charge, and so is metastable. The level between the two charges' lowest states is at 2.40 eV from the valence band's edge.", "C_O–Hf_In(+1) is never the lowest charge (a negative U), by at least 0.09 eV: +2 and 0 are equal at 2.50 eV from the valence band's edge.", "At its own structure C_O–Hf_In(+1) has a lower electronic state than the one whose values are given: by 0.04 eV in HSE06 (net spin 0 μB), 0.15 eV in DD-r²SCAN (net spin 0 μB), 0.07 eV in HISS (net spin 0 μB) and 0.11 eV in r²SCAN (net spin 0 μB).", "At the other charge's structure C_O–Hf_In(+1) has a lower electronic state than the one whose values are given: by 0.28 eV in HSE06 (net spin 2 μB), 0.36 eV in DD-r²SCAN (net spin 0 μB), 0.26 eV in HISS (net spin 0 μB) and 0.30 eV in r²SCAN (net spin 2 μB).", "In the search for starts this pair at +1 and 0 lay above its separated parts at every Fermi level, so there it isn't bound, and would last only while they can't move."]}, "run_times": ["HSE06 relaxation and search for lower electronic states in our DFT code, 4 runs (160 atoms): 26 to 262 s each on one H100.", "HSE06 in our DFT code: both charges' relaxations, the points of both curves, and the searches for lower electronic states (160 atoms): 526 s on one H100.", "HSE06 relaxation of the perfect supercell, and band edges in the primitive cell, in our DFT code (160 atoms): 18 s on one H200.", "HSE06 electron–phonon couplings with the band edges in our DFT code (160 atoms): 243 s on one H100.", "DD-r²SCAN in our DFT code: both charges' relaxations, the points of both curves, and the searches for lower electronic states (160 atoms): 601 s on one H100.", "DD-r²SCAN relaxation of the perfect supercell, and band edges in the primitive cell, in our DFT code (160 atoms): 17 s on one H100.", "HISS in our DFT code: both charges' relaxations, the points of both curves, and the searches for lower electronic states (160 atoms): 589 s on one H100.", "HISS relaxation of the perfect supercell, and band edges in the primitive cell, in our DFT code (160 atoms): 38 s on one H200.", "r²SCAN in our DFT code: both charges' relaxations, the points of both curves, and the searches for lower electronic states (160 atoms): 1,810 s on 32 vCPUs (Intel Xeon 6975P-C).", "r²SCAN relaxation of the perfect supercell, and band edges in the primitive cell, in our DFT code (160 atoms): 28 s on 32 vCPUs (AMD EPYC)."]}